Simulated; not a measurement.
{"formula": "YSc2Fe", "space_group": "P2_1/m", "property": "core-level shift in X-ray photoemission", "of": {"line": "Sc 2p", "reference": "scandium, in space group 194"}, "method": {"name": "r²SCAN without spin–orbit coupling, with a core electron lifted to the Fermi level on one atom in a supercell of 64 atoms, and the valence electrons relaxed (ΔSCF). Our own script subtracts the reference crystal's result", "program": "VASP 6.6.1", "known_error": "Our only tests on magnets were ten lines of Fe, Co, Ni, NiO, Co₃Sn₂S₂, CuBi₂O₄ and VN (to which r²SCAN gives moments), of which divalent Cu's lay 1.5 eV below the measured one, and the others from 0.7 below to 0.4 above, while in ionic oxides without moments most lines were about 1 eV too high."}, "notes": ["The sites of Sc are numbered as the structure lists them, and a value without a site is the mean over its atoms.", "A positive shift is a higher binding energy than the reference's. The initial-state part is from the level's depth in the ground state, and the screening part is positive where the hole is screened less well than in the reference. Satellites, vibrations and surfaces are left out.", "The level's depth is from the crystal's own cell, and the screening part from two runs of the supercell with the same settings, with the hole and without. There the hole's atom is a species of its own, and the others may have softer PAW files.", "The reference was calculated at its measured structure.", "The remaining notes are on the crystal's structure and ground state.", "r²SCAN puts the magnetic metals Cr, Fe and Co too low in energy beside many of their compounds, so one that has been made can seem unstable, most of all where that element is among its competing phases.", "A non-collinear magnetic order, of which none was calculated, may be lower.", "r²SCAN can give a metal moments that are too large, or that the real one lacks, and can choose the wrong order."], "caution": "The crystal's structure or ground state is in some doubt; see the notes after the results.", "structure": {"cell": {"a": 5.895, "b": 8.528, "c": 7.368, "beta": 92.69}, "sites": [["Y", "2e", 0.1143, 0.25, 0.0297], ["Y", "2e", 0.3801, 0.25, 0.5398], ["Sc", "4f", 0.1542, 0.5635, 0.3439], ["Sc", "4f", 0.3716, 0.5596, 0.813], ["Fe", "2e", 0.5987, 0.25, 0.8896], ["Fe", "2e", 0.9307, 0.25, 0.3693]], "relaxed_in": "r²SCAN", "starting_structure": "a calculated one from the Alexandria database"}, "values": {"binding_energy_from_the_fermi_level_eV": 398.25, "binding_energy_shift_eV": -0.05, "initial_state_part_eV": 0.08, "screening_part_eV": -0.13, "binding_energy_from_the_fermi_level_by_site_eV": {"Sc1": 398.31, "Sc2": 398.19}, "binding_energy_shift_by_site_eV": {"Sc1": 0.01, "Sc2": -0.11}, "initial_state_part_by_site_eV": {"Sc1": 0.03, "Sc2": 0.13}, "screening_part_by_site_eV": {"Sc1": -0.02, "Sc2": -0.24}, "counted_from": "the Fermi level", "reference_counted_from": "the Fermi level"}, "ground_state": {"method": "r²SCAN", "program": "our DFT code", "energy_above_hull_meV_per_atom": 142, "magnetic_order": "antiferromagnetic"}, "notes_on_the_results": {"notes": ["The spins were started in the crystal's antiferromagnetic order. The reference, scandium, is calculated with no moments allowed, so any shift includes what the moments themselves do. The hole changes its atom's valence moment from 0.1 to 1.3 μB at Sc1 and from 0.1 to 1.5 μB at Sc2. A real line then has satellites, and this is the energy of its best screened part.", "The remaining notes are on the crystal's structure and ground state.", "The crystal's relaxation began in space group Pnma with 16 atoms in the primitive cell, and didn't keep that symmetry.", "Against the structure on which the magnetic orders were first compared, the lowest one's relaxation strains the crystal by up to 2.8% and shifts atoms by up to 0.19 Å."]}, "run_times": {"this_property": ["VASP, r²SCAN ground state with its core levels, 2 runs: 26 s (2 atoms, 5,200 k-points) and 11 h (32 atoms, 120 k-points, spin-polarised) on 16 vCPUs (AMD EPYC).", "VASP, r²SCAN ΔSCF core-level binding energy from a ground state and a core-hole run, 3 runs: from 11 min (36 atoms, 48 k-points) to 3.2 h (64 atoms, 24 k-points, spin-polarised) on 16 vCPUs, summing to 6.0 h.", "Together these used 280 vCPU-hours.", "Its runs, timed or not, include those on its reference."]}}